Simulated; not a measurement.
{"formula": "Hf2V3Si4", "space_group": "P2_1/c", "property": "optical response and colour of a metal", "method": {"name": "r²SCAN", "program": "dft", "known_error": "In our tests on 21 metals, its reflectance near 633 nm missed the measured one by 4 percentage points in the median, but by 19 to 28 in copper, TiN and AuAl₂, and in an earlier test by 38 in VN."}, "notes": ["The spectrum is that of independent particles, without local fields or spin–orbit coupling. The free electrons' damping isn't calculated, but taken as 0.1 eV. The transitions between bands are smeared by 0.1 eV, and their lifetimes, which would smooth peaks and dips, are left out.", "A reflectance is a flat surface's at normal incidence, and the colour is that of its mirror reflection in daylight. They and ε are means over polarisations. The film is free-standing and has that mean ε, and the sunlight is AM1.5G. The sphere is far smaller than the wavelength, and a value for a range is a mean over photon energy.", "The lowest plasmon is taken as the first energy at which ε₁ rises through zero with an ε₂ under 2, or under 5 if that zero is sharp. The strongest peak of energy loss can lie far higher. Over 8 eV ε₁ often grazes zero, so the plasmon can be many eV wide, and another zero could have counted. Its energy hasn't been tested against measurement."], "values": {"unscreened_plasma_energy_of_free_electrons_eV": 2.81, "least_unscreened_plasma_energy_over_polarisations_eV": 2.6, "polarisation_of_plasmon_and_onset": "in the direction in which the crystal conducts best", "lowest_plasmon_eV": 19.77, "interband_onset_eV": null, "reflectance_percent": {"450 nm": 45, "550 nm": 48, "633 nm": 50, "650 nm": 51}, "permittivity_at_633_nm": {"ε1": 2.5, "ε2": 18}, "interband_ε2": {"0.5 eV": 53, "0.75 eV": 49, "1 eV": 36, "1.25 eV": 28, "1.5 eV": 25, "2 eV": 18, "3 eV": 14, "5 eV": 10}, "colour_CIELAB": {"L*": 75, "a*": 1, "b*": 3, "C*": 4}, "sunlight_absorbed_by_an_opaque_piece_percent": 46, "daylight_through_a_10_nm_film_percent": 27, "width_of_hyperbolic_range_eV": 0.0, "absorption_of_a_small_sphere_in_water_um2_per_um3": {"400 to 700 nm": 14, "700 to 1350 nm": 5.3}, "mean_interband_ε2_from_800_to_2500_nm": 37}, "structure": {"cell": {"a": 6.573, "b": 6.565, "c": 6.452, "beta": 109.58}, "sites": [["Hf", "4e", 0.3105, 0.1704, 0.4405], ["V", "2a", 0, 0, 0], ["V", "4e", 0.2476, 0.6714, 0.2527], ["Si", "4e", 0.0014, 0.1285, 0.6311], ["Si", "4e", 0.4192, 0.541, 0.6407]], "relaxed_in": "r²SCAN", "starting_structure": "a calculated one from the Alexandria database"}, "ground_state": {"method": "r²SCAN", "program": "dft", "energy_above_hull_meV_per_atom": 0, "magnetic_order": "none"}, "notes_on_the_results": {"notes": ["The free electrons' plasma energy is 2.81 eV (3.0 along b, 2.8 nearly perpendicular to the ab plane and 2.6 at 4° from a). The plasmon is given for light polarised in the direction in which the crystal conducts best. That polarisation's ε₁ first rises through zero at 0.48 eV, but with an ε₂ of 58 that is too damped to count as a plasmon. The lowest zero that is sharp, or has little loss, is the plasmon at 19.77 eV.", "For light polarised in the direction in which the crystal conducts best, the ε₂ of the transitions between bands is already over 1 at 0.3 eV, the lowest energy that is looked at, so no onset is given. A clear window, in which it stays under 1 just above the plasmon, is looked for only where the plasmon lies under 5 eV.", "At 633 nm, depending on the polarisation, the reflectance runs from 49 to 52%, a contrast of 3 points.", "The absorption of a small sphere of it in water has no strong, clear peak between 0.5 and 5 eV, but rises to 42 μm² per μm³ by 5 eV. The sphere's plasmon needs ε₁ near −3.5 and a small ε₂.", "From 6.20 eV to 7.17 eV, ε₁ is negative for one polarisation and positive for another, and that is the widest of several such stretches. But to count as hyperbolic it has to be larger in size than ε₂ in both, and no such range is 0.05 eV wide. Within that stretch it comes nearest at 6.69 eV, where ε is −1.3 + 10i at 8° from a and 1.4 + 11i nearly perpendicular to the ab plane."]}, "run_times": {"this_property": ["r²SCAN single point with independent-particle optics (18 atoms, 240 k-points, 120-point k-mesh for the optics, 240 bands, k·p interpolation between the k-points): 72 s on 16 vCPUs (AMD EPYC)."]}}